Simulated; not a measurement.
{"formula": "C6H4N8O3", "space_group": "C2/c", "property": "effective masses", "method": {"name": "r²SCAN+rVV10 without spin–orbit coupling or phonons, as the bare bands' conductivity masses, averaged over each edge's carriers at 300 K", "program": "The DFT code and BoltzTraP2 26.3.1"}, "notes": ["A carrier's mass is the harmonic mean over directions.", "The distance to the next band is the least at one k-point, among the states within 0.1 eV of the edge.", "A density-of-states mass gives the effective density of states at 300 K, and can lie under the conductivity mass where a band isn't parabolic.", "Coordinates of k are in the reciprocal axes of the conventional cell.", "The remaining notes are on the crystal's structure and ground state.", "In a crystal of molecules, the gap in r²SCAN+rVV10 was typically 35 to 45% narrower than by G₀W₀ in our tests."], "structure": {"cell": {"a": 7.029, "b": 10.666, "c": 11.962, "beta": 105.73}, "sites": [["C", "8f", 0.0627, 0.1197, 0.2117], ["C", "8f", 0.139, 0.0226, 0.1519], ["C", "8f", 0.2109, 0.4624, 0.9089], ["H", "8f", -0.0029, 0.3655, 0.9571], ["H", "8f", 0.1315, 0.2796, 0.8793], ["O", "4e", 0, 0.3083, 0.25], ["O", "8f", 0.164, 0.1484, 0.5657], ["N", "8f", 0.0671, 0.0908, 0.6347], ["N", "8f", 0.0994, 0.2367, 0.1909], ["N", "8f", 0.097, 0.3624, 0.9095], ["N", "8f", 0.1994, 0.4313, 0.463]], "relaxed_in": "r²SCAN+rVV10", "starting_structure": "a measured one from the Crystallography Open Database"}, "values": {"electron_mass_mₑ": 6.9, "electron_masses_by_direction_mₑ": {"along b": 5.3, "at 5° from c": 6.0, "at 5° from the normal to the bc plane": 13}, "electron_density_of_states_mass_mₑ": 8.4, "effective_density_of_conduction_states_at_300_K_per_cm3": 6.1e+20, "conduction_bottom_at": "near k = (0.67, 0, −0.78)", "distance_to_the_next_conduction_band_eV": 0.0, "hole_mass_mₑ": 5.7, "hole_masses_by_direction_mₑ": {"at 12° from c": 3.5, "along b": 7.8, "at 12° from the normal to the bc plane": 9.1}, "hole_density_of_states_mass_mₑ": 4.9, "effective_density_of_valence_states_at_300_K_per_cm3": 2.7e+20, "valence_top_at": "Γ", "distance_to_the_next_valence_band_eV": 0.03}, "ground_state": {"method": "r²SCAN+rVV10", "program": "dft", "energy_above_hull_meV_per_atom": 548, "magnetic_order": "none"}, "notes_on_the_results": {"notes": ["The remaining notes are on the crystal's structure and ground state.", "Its volume ends 7% smaller than in the measured structure from which it began. The calculation leaves out thermal and zero-point expansion."], "on_the_method": {"known_error": "We have no test on crystals of molecules or on bands as narrow as its electrons' and holes', whose masses depend strongly on the functional, and whose real carriers often hop as small polarons."}}, "run_times": {"this_property": ["r²SCAN+rVV10 single point with band energies, 7 runs (42 atoms, 32 k-points): from 6 s (bands at 1 k-point) to 84 s (bands at 320 k-points) on 16 vCPUs, summing to 3.4 min.", "BoltzTraP2, band interpolation and Boltzmann transport (42 atoms, 8 bands, 489 irreducible k-points): 18 s on 4 vCPUs (AMD EPYC).", "Together these used 55 vCPU-minutes."]}}